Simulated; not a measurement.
{"formula": "BiHg4S2Cl5", "space_group": "P2_1", "property": "band gap under pressure", "method": {"name": "r²SCAN+rVV10, from cells of slightly less and more volume with the shape and atoms relaxed, at 0 K", "program": "dft", "known_error": "In our tests of r²SCAN on nine mostly stiff crystals without moments, the gap's dE/d ln V was on average 1.0 eV from the measured one and its dE/dP 7 meV per GPa, though a soft crystal's error per GPa can be many times that."}, "notes": ["The slopes leave out spin–orbit coupling, which can change them.", "The remaining notes are on the crystal's structure and ground state.", "Without spin–orbit coupling, the gap in r²SCAN+rVV10 of a compound of Pb, Bi or Po can be far wider than the real one, as it is in PbTe and Bi₂Te₃.", "With spin–orbit coupling a gap in r²SCAN+rVV10 is usually too narrow, so it needn't be nearer the real one than the gap without."], "caution": "Some of these results are doubtful; see the notes after them.", "structure": {"cell": {"a": 7.999, "b": 10.413, "c": 8.72, "beta": 112.01}, "sites": [["Bi", "2a", 0.0024, 0, 0.0097], ["Hg", "2a", -0.0009, 0.2462, 0.5245], ["Hg", "2a", 0.3118, 0.0002, 0.5176], ["Hg", "2a", 0.4259, 0.748, 0.8246], ["Hg", "2a", 0.4497, 0.2402, 0.8572], ["S", "2a", 0.3107, 0.7686, 0.518], ["S", "2a", 0.3044, 0.2293, 0.5517], ["Cl", "2a", 0.0225, 0.2504, 0.9244], ["Cl", "2a", 0.0913, 0.9557, 0.7512], ["Cl", "2a", 0.1068, 0.5256, 0.7269], ["Cl", "2a", 0.3416, 0.4968, 0.1911], ["Cl", "2a", 0.3646, -0.0004, 0.2046]], "relaxed_in": "r²SCAN+rVV10", "starting_structure": "a calculated one from the Materials Project"}, "values": {"gap_slope_with_pressure_meV_per_GPa": -5.4, "gap_slope_with_log_volume_eV": 0.13, "least_direct_gap_slope_with_log_volume_eV": null, "hydrostatic_bulk_modulus_GPa": 23.9}, "ground_state": {"method": "r²SCAN+rVV10", "program": "dft", "energy_above_hull_meV_per_atom": 0, "band_gap_eV": 2.76, "band_gap_with_spin_orbit_eV": 2.24, "magnetic_order": "none"}, "notes_on_the_results": {"notes": ["With 2% less and more volume (steps of 0.02 in ln V), and the shape and atoms relaxed, the pressure changes by +0.51 and −0.45 GPa, which is a bulk modulus of 23.9 GPa. Each 1% of volume changes a by 0.37%, b by 0.20% and c by 0.50%, and the angles too.", "The r²SCAN+rVV10 gap changes by −2 meV when squeezed and by +3 meV when stretched, so dE/d ln V is 0.13 eV and dE/dP is −5.4 meV per GPa.", "The least direct gap changes by −23 meV when squeezed and by −16 meV when stretched. Those make no single slope. The squeezed side alone gives a dE/d ln V of 1.14 eV and the stretched side −0.79, and neither counts as a result.", "A slope of under 1 eV in the volume is within the method's error, so even its sign is unsure.", "The remaining notes are on the crystal's structure and ground state.", "The ground state's band edges weren't searched for again with spin–orbit coupling, so its gap with that may be too wide."]}, "run_times": {"this_property": ["r²SCAN+rVV10 relaxation in a fixed cell, 9 runs (24 atoms, 60 k-points): from 40 s (1 step) to 2.7 min (6 steps) on 16 vCPUs, summing to 13 min.", "r²SCAN+rVV10 single point with band energies, 3 runs (24 atoms, 16 k-points): from 45 s (bands at 57 k-points) to 58 s (bands at 73 k-points) on 16 vCPUs (Intel Xeon), summing to 2.6 min.", "Together these used 4.3 vCPU-hours."]}}